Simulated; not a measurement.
{"title": "Zr dissolved in HfB₂", "series": ["Guests in HfB₂, on the Hf site", "Zr in conducting borides, oxides and phosphides, on a metal's site"], "method": "Plane-wave PAW DFT in our DFT code, in a neutral periodic cell of the ideal crystal, of fixed size, at 0 K, with no zero-point energy or spin–orbit coupling. The learned potential PET-OMat-S 1.0 proposed starting structures, and gives none of the values. r²SCAN relaxed them with quicker settings: a 2×2×2 k-mesh, a smearing of 0.2 eV, coarser grids, larger cores for a host's late metals, and plane waves that fade out around 390 eV. r²SCAN's energies are single points at those structures, on a 5×5×5 mesh (interpolated from a coarser one) with that cutoff at 390 eV and a search for lower electronic and magnetic states, and are extrapolated from a smearing of 0.1 eV to none. PBEsol, RPBE and optB86b-vdW gave single points on the coarse mesh, with spin only where r²SCAN has moments and with those structures stretched to each one's own lattice, and take r²SCAN's correction for the mesh.", "definitions": "A solution energy is that of putting one guest atom in the crystal, and is positive where that costs energy. The guest comes from hexagonal close-packed Zr. A removed host atom goes to a reservoir at either of two limits. Each is where the host meets that pure element (hexagonal close-packed Hf; α-rhombohedral B) or, if that comes first, where the other element's vacancies cost nothing. Each method has its own limits, which are named as in r²SCAN. These are outer bounds, which ignore antisites, the host's other compounds and any that the guest would form. A relaxation volume is by how much the defect would swell the crystal at a fixed shape (which the bulk modulus also assumes), from the cell's pressure. The strain energy is roughly what that swelling would take off the solution energy, and hasn't been taken off. A route's highest saddle includes the making of any vacancy, and so is its activation energy in equilibrium, along its easiest direction. Routes and sites that aren't listed aren't compared, and may be lower.", "known_errors": "These solution energies haven't been checked against measurements. In compounds, activation energies were on average 51% off the measured ones, and 9 of 10 were too high. That misses our mark for the values. In tests, a final mesh 1.6 times as dense moved 9 solution energies by 0.03 eV on average (0.9% of their size, and 0.06 eV at most). Cells of twice the size moved 15 solution energies by 0.05 eV on average (1.4% of their size, and 0.19 eV at most). VASP in our DFT code's place moved 9 solution energies by 0.01 eV on average (0.3% of their size, and 0.03 eV at most).", "doubts": ["Some of these results are doubtful; see the notes after them."], "host": {"name": "HfB₂", "structure": "AlB₂ type", "space_group": "P6/mmm (191)", "r²SCAN lattice constants, Å": [3.137, 3.137, 3.479], "r²SCAN bulk modulus, GPa": 258, "supercell": "192 sites, at least 12.55 Å from their images", "formation energy, eV per atom": {"r²SCAN": -1.07, "PBEsol": -1.08, "RPBE": -0.98, "optB86b-vdW": -1.04}, "r²SCAN mean Bader charges, e": {"Hf": 1.7, "B": -0.85}, "r²SCAN chemical potentials, in eV from the pure elements'": {"Hf-rich": {"Hf": 0.0, "B": -1.6}, "B-rich": {"Hf": -3.21, "B": 0.0}}}, "sites": {"on the Hf site": {"solution energy, eV": {"against pure Hf": {"r²SCAN": 0.03, "PBEsol": 0.0, "RPBE": -0.06, "optB86b-vdW": -0.03}, "Hf-rich": {"r²SCAN": 0.03, "PBEsol": 0.0, "RPBE": -0.06, "optB86b-vdW": -0.03}, "B-rich": {"r²SCAN": -3.18, "PBEsol": -3.24, "RPBE": -2.99, "optB86b-vdW": -3.15}}, "agreement": "r²SCAN, PBEsol, RPBE and optB86b-vdW put its value against pure Hf from -0.06 to 0.03 eV, and differ on its sign.", "in r²SCAN": {"guest's nearest atoms' distances, Å": {"B": [2.52, 2.52, 2.52, 2.52, 2.52, 2.52, 2.52, 2.52, 2.52, 2.52, 2.52, 2.52], "Hf": [3.14, 3.14, 3.14, 3.14, 3.14, 3.14]}, "guest's Bader charge, e": 1.64, "guest's Bader volume, Å³": 11.5, "guest's moment, μB": 0.0, "relaxation volume, Å³": 1.2, "those distances in the perfect crystal, Å": {"B": [2.51, 2.51, 2.51, 2.51, 2.51, 2.51, 2.51, 2.51, 2.51, 2.51, 2.51, 2.51], "Hf": [3.14, 3.14, 3.14, 3.14, 3.14, 3.14]}, "guest's distance from the site, Å": 0.0, "largest move of a host atom, Å": 0.01, "strain energy of the fixed cell, eV": 0.0, "atoms around the guest (x y z from it, Å)": "B 0.00 1.82 -1.75; B -1.57 0.91 -1.75; B 1.57 -0.91 -1.75; B 0.00 1.82 1.75; B -1.57 0.91 1.75; B 0.00 -1.82 -1.75; B 1.57 -0.91 1.75; B 0.00 -1.82 1.75; B -1.57 -0.91 -1.75; B 1.57 0.91 -1.75; B -1.57 -0.91 1.75; B 1.57 0.91 1.75; Hf -3.14 0.00 0.00; Hf 1.57 2.72 0.00; Hf 1.57 -2.72 0.00; Hf -1.57 2.72 0.00; Hf -1.57 -2.72 0.00; Hf 3.14 0.00 0.00; Hf 0.00 0.00 -3.48; Hf 0.00 0.00 3.48"}}}, "compared": {"Hf-rich": {"each route's highest saddle over the guest on its lowest site, eV": {"by Hf vacancies": {"r²SCAN": 11.28, "PBEsol": 11.84, "RPBE": 10.69, "optB86b-vdW": 11.28}}}, "B-rich": {"each route's highest saddle over the guest on its lowest site, eV": {"by Hf vacancies": {"r²SCAN": 8.07, "PBEsol": 8.6, "RPBE": 7.75, "optB86b-vdW": 8.16}}}}, "notes_on_the_results": {"doubts": ["The route by Hf vacancies has doubts, which its own record lists."]}, "run_times": ["r²SCAN relaxation of the perfect supercell, in our DFT code (192 atoms): 156 s on 16 vCPUs (AMD EPYC).", "r²SCAN single points at the full cutoff, on the fine mesh with a search for lower electronic states, and on the coarse mesh, in our DFT code (192 atoms): 618 s on 32 vCPUs (AMD EPYC).", "single points in PBEsol, RPBE, optB86b-vdW, in our DFT code (192 atoms): 311 s on 8 vCPUs (AMD EPYC).", "relaxations of a reference crystal or molecule in each functional, in our DFT code, 8 runs (2 to 36 atoms): 6 to 49 s each on 8 vCPUs (AMD EPYC).", "a search for single sites' forms with the learned potential PET-OMat-S 1.0, which only proposes structures (192 atoms): 133 s on 4 vCPUs (AMD EPYC).", "r²SCAN relaxations of one site, in our DFT code (192 atoms): 210 s on 8 vCPUs (AMD EPYC 9755).", "r²SCAN single points at the full cutoff, on the fine mesh with a search for lower electronic states, and on the coarse mesh, in our DFT code (192 atoms): 40 s on one H100.", "single points in PBEsol, RPBE, optB86b-vdW, in our DFT code (192 atoms): 11 s on one H100."]}